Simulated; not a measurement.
{"formula": "Cu9SbAs2S12", "space_group": "I-42m", "property": "orbital make-up of the electronic states", "method": {"name": "r²SCAN, with Löwdin's projections of the states", "program": "our DFT code", "known_error": "In our tests on 61 crystals, our DFT code and VASP agreed within 0.05 eV on a centre and 1 point on a share nine times in ten, but another choice of orbitals often changes a share by 10 to 60% of itself, and typically moves a centre by 0.1 eV, or by 0.3 for an early metal's d and 0.7 for a metal's p."}, "notes": ["Our DFT code projects the states on free atoms' orbitals, made orthogonal by Löwdin's method, and our own script averages over energy, so counts and shares are approximate.", "A shell's centre is the mean energy of the middle 80% of its filled states, over all its element's atoms, and its marks are the means around their 10% and 90% points. Its count includes its share of the bonds, so a formally empty shell has one too.", "Energies are from the Fermi level, and states are counted down to −12 eV, or −17 for Sb 5s, Sb 5p, As 4s, As 4p and S 3p. A shell may have gaps between its marks, so its centre is a mean and needn't be a level. Weight in a distant band can pull a mark far out, and the centre too.", "Densities of states are of both spins, and are converged to about 5%, except beside narrow peaks and in dips. Those at the Fermi level are averaged over about 0.1 eV, so beside a steep edge they take in its tail.", "The rest of the states lies in shells that aren't named, such as most elements' outer s, or in no orbital, as between the atoms. Most metals' empty p shells aren't projected on, so their neighbours' counts and shares take in part of that weight.", "These states are calculated without spin–orbit coupling, which would split Sb 5p.", "The remaining notes are on the crystal's structure and ground state.", "r²SCAN puts Cu's and Ag's filled d levels too high, so such a compound's gap is typically 0.6 to 1.1 eV too narrow, and can close."], "values": {"filled_shells": {"Cu 3d": {"electrons_per_atom": 9.7, "centre_eV": -2.35, "lower_mark_eV": -4.4, "upper_mark_eV": -1.1}, "Sb 5s": {"electrons_per_atom": 1.5, "centre_eV": -11.15, "lower_mark_eV": -15.5, "upper_mark_eV": -5.0}, "Sb 5p": {"electrons_per_atom": 2.5, "centre_eV": null, "lower_mark_eV": null, "upper_mark_eV": -1.9}, "As 4s": {"electrons_per_atom": 1.6, "centre_eV": -13.25, "lower_mark_eV": -16.5, "upper_mark_eV": -6.4}, "As 4p": {"electrons_per_atom": 2.7, "centre_eV": null, "lower_mark_eV": null, "upper_mark_eV": -2.4}, "S 3p": {"electrons_per_atom": 4.7, "centre_eV": -4.48, "lower_mark_eV": -6.8, "upper_mark_eV": -1.0}}, "states_at_the_fermi_level_per_eV_per_atom": 0.062, "mean_states_per_eV_per_atom_in_ranges_from_the_fermi_level": {"−1.5 to 0 eV": 0.73, "−0.3 to 0 eV": 0.19, "0 to 0.3 eV": 0.06, "0 to 1.5 eV": 0.17}, "shares_at_the_fermi_level_percent": {"S 3p": 51, "Cu 3d": 39, "As 4s": 4, "Sb 5s": 1, "As 4p": 1, "the rest": 5}, "states_at_the_fermi_level_per_eV_per_atom_of_its_element": {"Cu 3d": 0.065, "Sb 5s": 0.014, "Sb 5p": 0.003, "As 4s": 0.027, "As 4p": 0.005, "S 3p": 0.063}}, "structure": {"cell": {"a": 5.295, "c": 31.734}, "sites": [["Cu", "2a", 0, 0, 0], ["Cu", "4d", 0, 0.5, 0.25], ["Cu", "4e", 0, 0, 0.3316], ["Cu", "8h", 0, 0.5, 0.0864], ["Sb", "2b", 0, 0, 0.5], ["As", "4e", 0, 0, 0.1679], ["S", "8i", 0.2394, 0.2394, 0.0452], ["S", "8i", 0.2461, 0.2461, 0.2094], ["S", "8i", 0.2514, 0.2514, 0.3732]], "relaxed_in": "r²SCAN", "starting_structure": "a calculated one from the Materials Project"}, "ground_state": {"method": "r²SCAN", "program": "our DFT code", "energy_above_hull_meV_per_atom": 22, "magnetic_order": "none"}, "notes_on_the_results": {"notes": ["Part of Sb 5p lies far down, among the s bands, which pull its lower mark down to −14.3 eV, and can pull its centre too, which comes out at −6.69 eV, so neither is given as a value.", "Part of As 4p lies far down, among the s bands, which pull its lower mark down to −14.4 eV, and can pull its centre too, which comes out at −7.25 eV, so neither is given as a value.", "Within 1.5 eV of the Fermi level the density of states, per eV and atom and averaged over about 0.1 eV, is highest (1.19) at −1.35 eV. It stays above half of that from −2.78 to −0.38 eV. Unaveraged, it is under 0.002, as in a gap or a very light band, from about +0.99 to +1.54 eV."]}, "run_times": {"this_property": ["Our DFT code, r²SCAN single point with density of states (24 atoms, 7×7×7 k-mesh, 13×13×13 k-mesh for the density of states): 2.4 min on 16 vCPUs (AMD EPYC)."]}}